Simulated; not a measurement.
{"formula": "TiNbCr", "space_group": "Imma", "property": "magnetic moments under pressure", "method": {"name": "r²SCAN, from cells of slightly less and more volume with the shape and atoms relaxed, at 0 K", "program": "dft", "known_error": "In our tests of r²SCAN on three strongly magnetic metals, the net moment's fall with pressure was within 12% of the measured one in two of them, but three times too small in YFe₂, and in 29 crystals whose d ln m/d ln V was 1 or more, another meta-GGA found no magnetic order in half, and typically differed by a factor of two in the rest."}, "notes": ["r²SCAN can give V, Cr or Mn moments that are too large, or that the real metal lacks, and may then make it far too soft. In one test, on ten metals in which a third or more of the atoms were of those elements and had at least 1 μB, three bulk moduli were 24 to 43% below the measured ones, and the rest within 18%.", "The remaining notes are on the crystal's structure and ground state.", "r²SCAN puts the magnetic metals Cr, Fe and Co too low in energy beside many of their compounds, so one that has been made can seem unstable, most of all where that element is among its competing phases.", "r²SCAN can give a metal moments that are too large, or that the real one lacks, and can choose the wrong order."], "structure": {"cell": {"a": 5.089, "b": 5.344, "c": 7.25}, "sites": [["Ti", "4e", 0, 0.25, 0.6214], ["Nb", "4a", 0, 0, 0], ["Cr", "4c", 0.25, 0.25, 0.25]], "relaxed_in": "r²SCAN", "starting_structure": "a guess, made by putting other elements into a structure that a learned potential had relaxed, and scaling its cell"}, "values": {"log_moment_slope_with_log_volume": 4.02, "hydrostatic_bulk_modulus_GPa": 116}, "ground_state": {"method": "r²SCAN", "program": "dft", "energy_above_hull_meV_per_atom": 204, "magnetic_order": "antiferromagnetic"}, "notes_on_the_results": {"notes": ["With 2% less and more volume (steps of 0.02 in ln V), and the shape and atoms relaxed, in the same magnetic order, the pressure changes by +2.38 and −2.25 GPa, which is a bulk modulus of 116 GPa. Each 1% of volume changes a by 0.39%, b by 0.17% and c by 0.44%.", "The integral of the spin density's size, which is 0.88 μB per atom, changes by −8.68% when squeezed and by +7.40% when stretched, so d ln m/d ln V is 4.02."]}, "run_times": {"this_property": ["r²SCAN relaxation in a fixed cell, 6 runs (12 atoms, 480 k-points, spin-polarised): from 37 s (2 steps) to 64 s (3 steps) on 16 vCPUs (Intel Xeon), summing to 4.6 min."]}}